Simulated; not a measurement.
{"formula": "Cu2BeSiS4", "space_group": "I-42m", "property": "point defect", "of": {"defect": "Al on Be's site"}, "method": {"name": "HSE06 supercell at one k-point, with the atoms held where r²SCAN left them after a search in PBEsol, and corrected for its size", "program": "VASP 6.6.1, with our DFT code for the band gap and the permittivities, and pydefect 0.10.1 for the correction"}, "notes": ["Charges from +1 to −1 were calculated, in a supercell of 48 atoms whose images lie 9.5 Å apart. There, at one mean-value k-point, away from Γ, VASP relaxed ten defect structures with PBEsol, and then, with r²SCAN, the best at each charge that the defect held. A relaxation stops, often at its first step in the second functional, once it is predicted to gain under 4 meV more in the first or 8 meV in the second, and that gain is counted. One that runs out of steps may have up to 50 meV left. The size correction (after Kumagai and Oba) uses a static permittivity of 8.3 to 8.8 by axis.", "Only the nearest neighbours are listed, so longer bonds may be left out.", "The remaining notes are on the crystal's structure and ground state.", "r²SCAN puts Cu's and Ag's filled d levels too high, so such a compound's gap is typically 0.6 to 1.1 eV too narrow, and can close."], "caution": "Some of these results are doubtful; see the notes after them.", "values": {"host_band_gap_eV": 2.71, "stable_charges": [1, -1], "transition_levels": [{"charges": "+1/-1", "above_valence_band_eV": 2.2, "below_conduction_band_eV": 0.51}]}, "structure": {"cell": {"a": 5.005, "c": 10.596}, "sites": [["Cu", "4d", 0, 0.5, 0.25], ["Be", "2a", 0, 0, 0], ["Si", "2b", 0, 0, 0.5], ["S", "8i", 0.2493, 0.2493, 0.1158]], "relaxed_in": "r²SCAN", "starting_structure": "a calculated one, made by putting other elements into a structure from the Materials Project or the Crystallography Open Database and relaxing it with the learned potential PET-OMat"}, "ground_state": {"method": "r²SCAN", "program": "our DFT code", "energy_above_hull_meV_per_atom": 35, "magnetic_order": "none"}, "notes_on_the_results": {"notes": ["VASP then ran HSE06 on three of the defect's structures and on the perfect cell, with the atoms held. Those are the states that were stable in r²SCAN or might become so, and the hybrid hasn't tested any other charge. The valence-band top is the perfect cell's highest level, moved by r²SCAN's step from its k-point to the true top, and the gap of 2.7 eV is HSE06's by our DFT code.", "As the Fermi level rises through the gap, the defect's charge goes from +1 to −1. (+1/−1) lies 2.20 eV above the valence-band top and 0.51 eV below the conduction-band bottom. It takes more than one electron at once (negative U), and there the charge 0 lies 0.18 eV higher.", "Counting from the valence-band top, the study from r²SCAN's energies, in the same gap, has (+1/0) at 2.14 eV; (0/−1) at 2.29 eV. That study's energy at a charge of 0 isn't plain r²SCAN's, whose self-interaction tends to spread a carrier. The trapped electron's energy is taken from its orbital, as calculated in the same structure without that carrier. Not all of that study's levels are settled.", "At a charge of +1, it has 4 S at 2.25 Å, where Be had 4 S at 2.15 Å. At a charge of −1, it has 4 S at 2.25 to 2.61 Å and 1 Si at 2.44 Å, where Be had 4 S at 2.15 Å, and lies 0.6 Å off the site.", "With self-interaction taken out, the study in r²SCAN traps an electron 0.57 eV from the conduction-band bottom, at a charge of 0. Methods can differ by half an eV or more on such a carrier, even on one structure.", "HSE06 often makes so wide a gap too narrow, by a few tenths of an eV or, in the widest, by over 2 eV, so levels may lie further from one edge or both than is given, and one just inside the true gap may be missed.", "The remaining notes are on the crystal's structure and ground state.", "The crystal lies 35 meV per atom above another structure of this formula, one from our own calculations in space group I-4."], "on_the_method": {"known_error": "Twenty donors' levels were 0.13 eV from measured ones on average, but the eight deeper than 0.1 eV were 0.3 off and the worst 1.2."}}, "run_times": {"this_property": ["Our DFT code, r²SCAN single point (8 atoms, 75 k-points): 7 s on 4 vCPUs (AMD EPYC).", "Our DFT code, HSE06 single point with band energies (8 atoms, 75 k-points, bands at 4 k-points): 46 s on 16 vCPUs (AMD EPYC).", "Our DFT code, r²SCAN single point with band energies (8 atoms, 147 k-points, bands at 4 k-points): 11 s on 4 vCPUs (AMD EPYC).", "Our DFT code, r²SCAN DFPT Γ-point phonons, permittivity and Born charges with their ground state (8 atoms, 128 k-points, further k-points of its own for the field's response): 20 s on 16 vCPUs (AMD EPYC).", "pydefect, finite-size charge corrections, 18 runs: 2 to 3 s each on 4 vCPUs, summing to 44 s.", "Its runs, timed or not, include those on the perfect crystal, and the semilocal search for the defect's structures."]}}